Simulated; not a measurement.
{"material": "amorphous SiO₂/largely crystalline HfO₂ with an oxide layer of Tl, at 10.9×10¹⁴ cations/cm²", "family": "thinner and thicker dipole layers between amorphous silica and largely crystalline hafnia", "design": {"dopant": "Tl", "codopant": null, "share": 50, "cations": 12}, "added_cations_1e14_per_cm2": {"Tl": 10.88}, "method": "Learned potentials made this structure. NEP89 quenched the two films, and PET-MAD relaxed them, and then, with every mass set to 25 u, melted the middle of the stack at 5000 K, held it at 3200 K for 4.5 ps, cooled it to 1400 K in 9 ps and then to 100 K, and relaxed it. r²SCAN at 500 eV (PAW, Γ point, dipole correction) then relaxed it for up to 12 steps, towards 0.12 eV/Å. Atoms tagged 0 stayed where the potentials put them, and those tagged 2 moved as one body. The undoped stacks' and crystalline oxides' values were calculated beforehand in the DFT code, with the same PAW files. A threshold shift is the vacuum step of a blank, which is the same stack with a layer of HfO₂, less this stack's. The blank's layer has as many cations as this one. What HSE06 adds to the blank is taken from a blank with eight. No cell was tested for whether bonds still join the silica to the hafnia.", "check_against_measurements": "At this dose the method failed its check. With La, Al and Y, mean shifts from the blank were 0.37 V off, where predicting no shift gives 0.29, though the three came out in the measured order. From the stack with no layer, which wasn't the check's zero, they were 0.20 V off. The measured values were interpolated or scaled from other doses, and the other elements and quantities are unchecked at this one. No measured shift was compared for Tl.", "limits": "There is no silicon channel, gate metal or fixed charge, and the layer was put at the interface by hand. The potentials have no explicit long-range electrostatics. PET-MAD's energies favour large dipoles more than r²SCAN's do, so it probably exaggerates differences between layers. The slab's free faces can set its gap. The melt's height is fixed by an assumed volume for each oxide, which the added thickness mostly repeats.", "note": "This is one small glass. Its step scatters from glass to glass by 0.6 to 1.2 V, depending on the layer, so only the mean of many is a prediction. A state's shares are as the DFT code divides it among the atoms, and another division would give other shares.", "zero_of_the_shifts": "The blank only adds HfO₂ to HfO₂, which should shift nothing, yet its vacuum step lies 0.41 ± 0.05 V from that of the stack with no layer, for an unknown cause. So the zero of these shifts is unsure by about that much, and those from the blank were mostly more negative than the measured ones.", "threshold_shift_of_all_cells_V": {"mean": -1.462, "standard_error": 0.076, "cells": 119, "mean_from_the_stack_with_no_layer": -1.042}, "r2SCAN": {"vacuum_step_hafnia_less_silica_eV": -0.926, "slab_gap_eV": 2.796, "highest_filled_state_shares": {"O": 0.54, "Si": 0.02, "Hf": 0.02, "Tl": 0.42}, "lowest_empty_state_shares": {"O": 0.34, "Si": 0.01, "Hf": 0.05, "Tl": 0.61}, "threshold_shift_V": -0.171, "largest_force_left_eV_per_angstrom": 0.098, "dopants": {"Tl": {"effective_coordination_number": 4.01, "oxygen_bond_angstrom": 2.651, "share_of_its_oxygens_on_Si": 0.42, "share_of_its_oxygens_on_Hf": 0.78}}, "Si_O_Si_bridges": 42, "oxygens_on_one_Si": 12, "O_O_bonds": 0}, "structure_from_the_learned_potentials": {"cell_angstrom": [10.5, 10.5, 31.0], "elements": "O O Si O Si Si Si O O O O Si O O O O O O O Si O Si O Si O Si Si O O Si O Si O O O O O Si O O Si O Si Si O O Si O O O O Si Si O O O Si O Si O O O O O O O O Si O Si Si O O O O O Hf O O Hf Hf Hf O O Hf O O O O O Hf O O Hf Hf Hf Hf O O O O O Hf O Hf O O O Hf O O O O O O O Hf Hf Hf Hf Hf O Hf Hf O O O O O O Hf O O Hf O O O Hf O O Hf O O O O Tl O O Tl O Tl O Tl O Tl Tl Tl Tl Tl Tl Tl Tl", "tags": "101011100100100101101010100100100100001110111010000001001110011101100010112121111111211222211212121111211221211222221111112121111111211112211111111111111111111111", "positions_angstrom": [[3.753, 1.216, 10.069], [4.858, 1.587, 7.769], [4.758, 6.562, 9.69], [4.294, 5.002, 6.847], [10.328, 2.335, 11.894], [4.711, 1.369, 11.402], [4.576, 6.98, 12.657], [9.667, 4.363, 6.252], [8.791, 8.791, 8.395], [0.995, 1.29, 11.922], [9.619, 6.216, 7.915], [8.195, 3.984, 6.872], [3.943, 5.299, 10.328], [8.882, 0.385, 5.3], [7.023, 5.058, 6.516], [10.062, 3.161, 10.483], [2.601, 3.229, 6.036], [4.112, 0.467, 12.543], [7.478, 2.993, 10.614], [2.325, 1.642, 6.136], [1.202, 5.652, 14.314], [7.65, 1.052, 6.146], [3.101, 7.444, 13.014], [9.894, 7.629, 8.651], [1.193, 9.202, 13.739], [5.708, 5.776, 7.104], [1.197, 8.036, 6.376], [0.464, 5.784, 11.806], [0.794, 8.129, 7.973], [0.125, 5.529, 6.821], [5.115, 7.398, 11.098], [8.999, 10.402, 8.401], [2.305, 1.253, 7.74], [4.794, 5.362, 12.751], [0.942, 1.291, 5.394], [7.701, 0.554, 7.698], [5.988, 5.991, 8.692], [3.509, 1.893, 8.646], [6.293, 0.873, 11.111], [8.799, 7.202, 12.543], [3.964, 4.415, 11.721], [0.524, 9.231, 5.523], [10.227, 1.69, 17.532], [5.326, 7.329, 15.458], [0.045, 3.52, 13.06], [8.339, 3.732, 8.469], [1.092, 4.818, 12.939], [3.242, 3.494, 8.656], [4.696, 9.592, 7.212], [5.389, 7.23, 6.442], [7.774, 2.646, 6.093], [4.857, 0.524, 6.511], [4.173, 8.086, 7.12], [8.626, 5.393, 10.594], [3.883, 7.493, 8.614], [3.593, 0.827, 5.527], [8.676, 3.898, 10.02], [5.574, 7.585, 13.834], [9.58, 6.479, 11.363], [1.544, 5.079, 7.481], [6.196, 0.616, 5.613], [8.834, 1.581, 12.218], [4.713, 2.995, 11.648], [10.046, 7.552, 10.235], [0.556, 6.672, 5.755], [8.761, 0.512, 9.919], [2.472, 4.201, 12.328], [10.387, 0.167, 5.88], [2.803, 8.039, 6.259], [2.924, 4.26, 7.251], [7.803, 1.436, 10.913], [10.269, 0.291, 7.491], [7.174, 2.396, 21.207], [8.481, 0.845, 22.924], [6.133, 4.369, 23.876], [6.23, 4.325, 19.499], [1.858, 6.116, 24.853], [5.104, 6.122, 22.402], [4.015, 4.382, 20.821], [1.846, 7.695, 14.731], [6.973, 7.716, 17.683], [3.342, 7.648, 17.771], [8.941, 1.661, 18.566], [7.268, 6.27, 21.184], [9.544, 0.867, 24.631], [2.033, 2.232, 20.52], [9.374, 9.593, 19.701], [6.132, 0.869, 23.883], [8.33, 2.617, 24.977], [3.188, 7.867, 24.814], [7.021, 6.121, 23.258], [7.371, 9.726, 21.255], [2.56, 8.719, 16.297], [1.859, 9.613, 24.856], [4.004, 7.828, 22.964], [7.022, 2.618, 23.258], [5.287, 2.628, 20.271], [8.328, 6.111, 24.973], [0.054, 7.771, 16.005], [0.29, 0.135, 17.423], [10.443, 7.293, 20.969], [8.49, 7.922, 22.843], [9.545, 4.367, 24.618], [0.966, 2.704, 18.031], [8.415, 0.865, 20.403], [3.184, 0.865, 24.804], [0.107, 2.609, 23.914], [5.448, 8.612, 16.46], [7.022, 9.619, 23.261], [8.573, 4.281, 22.872], [2.644, 6.1, 22.978], [8.327, 9.613, 24.984], [0.106, 6.114, 23.917], [0.106, 9.613, 23.926], [6.131, 7.869, 23.885], [0.819, 4.362, 25.691], [4.106, 4.42, 23.007], [4.175, 0.77, 22.993], [8.576, 7.942, 20.662], [10.114, 8.715, 17.755], [5.391, 5.984, 20.221], [6.354, 0.84, 19.341], [9.544, 7.867, 24.626], [0.795, 3.029, 21.767], [3.186, 4.369, 24.803], [4.016, 9.267, 18.775], [4.238, 0.875, 20.91], [2.75, 9.619, 23.015], [10.01, 1.818, 21.06], [1.4, 7.925, 18.711], [5.347, 9.81, 20.147], [5.106, 9.492, 22.284], [0.818, 0.867, 25.7], [1.68, 6.647, 20.35], [8.78, 7.179, 18.607], [5.071, 6.537, 18.3], [1.122, 4.671, 20.676], [1.858, 2.614, 24.851], [0.817, 7.861, 25.698], [3.526, 7.434, 20.849], [2.384, 3.624, 19.171], [2.501, 2.728, 22.969], [4.08, 2.784, 18.617], [5.009, 2.646, 22.485], [8.178, 9.186, 17.076], [8.101, 3.002, 14.558], [6.638, 6.478, 16.017], [3.881, 6.633, 15.763], [1.526, 10.183, 20.494], [9.724, 2.257, 16.108], [5.216, 4.292, 16.804], [2.5, 5.659, 18.628], [2.027, 9.432, 11.305], [6.467, 8.104, 19.62], [7.242, 9.057, 12.416], [3.143, 0.55, 17.009], [9.72, 10.133, 14.527], [2.341, 1.244, 13.903], [8.684, 4.395, 19.904], [8.864, 6.218, 14.665], [0.161, 4.943, 16.836], [6.989, 0.812, 16.876]]}, "structure_after_r2SCAN": {"cell_angstrom": [10.5, 10.5, 31.0], "elements": "O O Si O Si Si Si O O O O Si O O O O O O O Si O Si O Si O Si Si O O Si O Si O O O O O Si O O Si O Si Si O O Si O O O O Si Si O O O Si O Si O O O O O O O O Si O Si Si O O O O O Hf O O Hf Hf Hf O O Hf O O O O O Hf O O Hf Hf Hf Hf O O O O O Hf O Hf O O O Hf O O O O O O O Hf Hf Hf Hf Hf O Hf Hf O O O O O O Hf O O Hf O O O Hf O O Hf O O O O Tl O O Tl O Tl O Tl O Tl Tl Tl Tl Tl Tl Tl Tl", "tags": "101011100100100101101010100100100100001110111010000001001110011101100010112121111111211222211212121111211221211222221111112121111111211112211111111111111111111111", "positions_angstrom": [[3.756, 1.148, 10.039], [4.858, 1.587, 7.769], [4.776, 6.564, 9.666], [4.294, 5.002, 6.847], [10.381, 2.178, 11.825], [4.765, 1.305, 11.342], [4.739, 6.839, 12.592], [9.667, 4.363, 6.252], [8.791, 8.791, 8.395], [1.014, 1.102, 11.88], [9.619, 6.216, 7.915], [8.195, 3.984, 6.872], [3.952, 5.304, 10.27], [8.882, 0.385, 5.3], [7.023, 5.058, 6.516], [10.101, 3.0, 10.41], [2.601, 3.229, 6.036], [4.166, 0.495, 12.548], [7.526, 2.914, 10.614], [2.325, 1.642, 6.136], [1.458, 5.416, 14.133], [7.65, 1.052, 6.146], [3.274, 7.304, 12.946], [9.894, 7.629, 8.651], [1.412, 9.074, 13.796], [5.708, 5.776, 7.104], [1.197, 8.036, 6.376], [0.65, 5.655, 11.644], [0.794, 8.129, 7.973], [0.125, 5.529, 6.821], [5.239, 7.339, 11.059], [8.999, 10.402, 8.401], [2.305, 1.253, 7.74], [4.926, 5.22, 12.634], [0.942, 1.291, 5.394], [7.701, 0.554, 7.698], [5.988, 5.991, 8.692], [3.509, 1.893, 8.646], [6.334, 0.76, 11.076], [9.048, 7.018, 12.625], [4.079, 4.321, 11.581], [0.524, 9.231, 5.523], [10.556, 1.047, 17.388], [5.603, 6.885, 15.342], [0.168, 3.393, 12.932], [8.339, 3.732, 8.469], [1.252, 4.637, 12.751], [3.242, 3.494, 8.656], [4.696, 9.592, 7.212], [5.389, 7.23, 6.442], [7.774, 2.646, 6.093], [4.857, 0.524, 6.511], [4.173, 8.086, 7.12], [8.735, 5.283, 10.623], [3.883, 7.493, 8.614], [3.593, 0.827, 5.527], [8.73, 3.802, 10.014], [5.779, 7.367, 13.762], [9.728, 6.362, 11.344], [1.544, 5.079, 7.481], [6.196, 0.616, 5.613], [8.873, 1.491, 12.214], [4.872, 2.939, 11.437], [10.043, 7.513, 10.237], [0.556, 6.672, 5.755], [8.797, 0.467, 9.92], [2.6, 3.983, 12.137], [10.387, 0.167, 5.88], [2.803, 8.039, 6.259], [2.924, 4.26, 7.251], [7.829, 1.361, 10.921], [10.269, 0.291, 7.491], [7.54, 1.683, 21.037], [8.846, 0.103, 22.751], [6.497, 3.632, 23.706], [6.569, 3.626, 19.331], [2.222, 5.378, 24.683], [5.467, 5.386, 22.241], [4.356, 3.655, 20.655], [2.012, 7.443, 14.63], [7.319, 7.062, 17.552], [3.65, 6.999, 17.662], [9.279, 1.009, 18.428], [7.625, 5.558, 21.017], [9.908, 0.129, 24.461], [2.397, 1.503, 20.329], [9.75, 8.889, 19.582], [6.496, 0.131, 23.714], [8.694, 1.879, 24.808], [3.552, 7.13, 24.645], [7.385, 5.384, 23.088], [7.718, 9.008, 21.087], [2.825, 8.166, 16.265], [2.223, 8.875, 24.687], [4.369, 7.094, 22.802], [7.386, 1.88, 23.089], [5.652, 1.917, 20.088], [8.692, 5.374, 24.804], [0.259, 7.308, 15.814], [0.612, -0.502, 17.285], [10.781, 6.557, 20.815], [8.855, 7.197, 22.674], [9.909, 3.63, 24.448], [1.292, 2.063, 17.864], [8.777, 0.157, 20.244], [3.548, 0.127, 24.634], [0.471, 1.871, 23.745], [5.752, 8.086, 16.434], [7.386, 8.881, 23.092], [8.922, 3.562, 22.712], [3.0, 5.363, 22.814], [8.691, 8.875, 24.814], [0.47, 5.377, 23.748], [0.47, 8.875, 23.756], [6.495, 7.131, 23.715], [1.183, 3.624, 25.521], [4.472, 3.683, 22.835], [4.536, 0.052, 22.833], [8.929, 7.219, 20.514], [10.447, 8.103, 17.642], [5.738, 5.278, 20.055], [6.699, 0.12, 19.169], [9.908, 7.13, 24.457], [1.183, 2.28, 21.595], [3.55, 3.631, 24.633], [4.305, 8.607, 18.68], [4.599, 0.167, 20.76], [3.105, 8.878, 22.848], [10.369, 1.094, 20.912], [1.704, 7.211, 18.566], [5.69, 9.106, 20.006], [5.461, 8.762, 22.127], [1.182, 0.13, 25.53], [2.015, 5.909, 20.198], [9.104, 6.494, 18.434], [5.39, 5.848, 18.133], [1.483, 3.939, 20.533], [2.221, 1.876, 24.681], [1.181, 7.124, 25.528], [3.87, 6.687, 20.681], [2.741, 2.919, 19.007], [2.885, 1.959, 22.806], [4.428, 2.076, 18.449], [5.385, 1.919, 22.323], [8.472, 8.59, 17.04], [8.278, 2.528, 14.682], [6.914, 5.982, 15.788], [4.194, 6.135, 15.636], [1.909, 9.453, 20.344], [10.055, 1.599, 15.951], [5.412, 3.783, 16.581], [2.835, 4.959, 18.469], [2.154, 9.375, 11.315], [6.778, 7.387, 19.475], [7.436, 8.855, 12.266], [3.682, -0.095, 16.788], [9.824, 9.72, 14.427], [2.378, 1.235, 13.942], [9.051, 3.688, 19.692], [9.113, 5.729, 14.566], [0.701, 4.28, 16.485], [7.217, 0.134, 16.71]]}, "run_times": ["melt and quench of 2 cells with the learned potential PET-MAD, 64 runs (162 atoms): 2,665 to 5,609 s each on 4 vCPUs (AMD EPYC, Intel Xeon).", "r²SCAN relaxation, 119 runs (162 atoms): 107 to 829 s each on 16 vCPUs (AMD EPYC, Intel Xeon).", "HSE06 single point, 4 runs (162 atoms): 426 to 900 s each on 16 vCPUs (AMD EPYC, Intel Xeon)."]}